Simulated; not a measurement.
{"formula": "Ba8CaMg2", "space_group": "Immm", "property": "Bader charges", "method": {"name": "r²SCAN, with Bader's analysis of the density", "program": "our DFT code", "known_error": "In our tests on over 100 crystals, our DFT code's and VASP's mean charges of an element differed by 0.01 e in the median, and by about 0.3 e at most, in perchlorates, where our DFT code's match a calculation with all the electrons."}, "notes": ["Sites are numbered by element in the order of the structure's list, and are given only where an element's atoms differ by 0.05 e or more.", "A Bader charge is not an oxidation state: in a salt it's usually smaller, and in an alloy it also counts how the atoms share the space.", "Our own script averages the atoms' charges, and gives any maximum of the density on a bond between two like atoms of a non-metal or metalloid to those atoms."], "caution": "Some of these results are doubtful; see the notes after them.", "structure": {"cell": {"a": 6.351, "b": 10.994, "c": 16.883}, "sites": [["Ba", "4g", 0, 0.3252, 0], ["Ba", "4i", 0, 0, 0.1348], ["Ba", "8l", 0, 0.2083, 0.3398], ["Ca", "2b", 0, 0.5, 0.5], ["Mg", "4j", 0.5, 0, 0.2903]], "relaxed_in": "r²SCAN", "starting_structure": "a calculated one from the Alexandria database"}, "values": {"mean_charges_e": null}, "ground_state": {"method": "r²SCAN", "program": "our DFT code", "energy_above_hull_meV_per_atom": 65, "magnetic_order": "ferrimagnetic", "kind_of_order_is_decided_in_this_method": false}, "notes_on_the_results": {"notes": ["A run for this analysis departs from the ground state's: a moment differs by 0.49 μB. So one of the two isn't converged, or they are in different states. For that reason its figures, which follow, don't count as the crystal's values.", "Bader charges, in e, as each element's mean: Ba +0.55, Ca −0.97 and Mg −1.72.", "Where an element's atoms differ, their charges by site are: Ba1 +0.41, Ba2 +0.39 and Ba3 +0.70.", "The atoms' regions have mean volumes, in Å³, of: Ba 48.0, Ca 66.5 and Mg 69.3.", "The remaining notes are on the crystal's structure and ground state.", "The magnetic order is undecided, since the lowest states are too close to rank with confidence. DFT often gives a metal weak moments that the real one lacks, so this one's may not be real."]}, "run_times": {"this_property": ["Our DFT code, r²SCAN single point with Bader charges, 2 runs (11 atoms, 192 k-points, spin-polarised): 5.6 to 10 min each on 16 vCPUs (Intel Xeon)."]}}